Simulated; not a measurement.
{"formula": "Mg2Sn3", "space_group": "Imma", "property": "Bader charges", "method": {"name": "r²SCAN, with Bader's analysis of the density", "program": "our DFT code", "known_error": "In our tests on over 100 crystals, our DFT code's and VASP's mean charges of an element differed by 0.01 e in the median, and by about 0.3 e at most, in perchlorates, where our DFT code's match a calculation with all the electrons."}, "notes": ["Sites are numbered by element in the order of the structure's list, and are given only where an element's atoms differ by 0.05 e or more.", "A Bader charge is not an oxidation state: in a salt it's usually smaller, and in an alloy it also counts how the atoms share the space.", "Our own script averages the atoms' charges, and gives any maximum of the density on a bond between two like atoms of a non-metal or metalloid to those atoms.", "Electrons between the atoms, as in an electride, count as an atom's unless the density has a maximum there.", "The values leave out spin–orbit coupling.", "The remaining notes are on the crystal's structure and ground state.", "r²SCAN puts grey tin, the reference for Sn, about 0.1 eV per atom too far below white tin, the metal (against the real difference in Mehl et al., arXiv:2010.07168). So a metal's formation energy can be about 0.1 eV too high for each Sn atom, as our fit to measured intermetallics also finds, with a wide scatter. That changes its energy above the hull only where elemental Sn is a competing phase."], "values": {"mean_charges_e": {"Mg": 1.52, "Sn": -1.02}, "charges_of_unlike_sites_e": {"Sn1": -1.33, "Sn2": -0.86}, "mean_basin_volumes_Å3": {"Mg": 7.2, "Sn": 37.6}}, "structure": {"cell": {"a": 4.901, "b": 6.835, "c": 15.197}, "sites": [["Mg", "4e", 0, 0.25, 0.1684], ["Mg", "4e", 0, 0.25, 0.4856], ["Sn", "4a", 0, 0, 0], ["Sn", "8h", 0, 0.0316, 0.6753]], "relaxed_in": "r²SCAN", "starting_structure": "a calculated one from the Alexandria database"}, "ground_state": {"method": "r²SCAN", "program": "our DFT code", "energy_above_hull_meV_per_atom": 150, "magnetic_order": "none"}, "notes_on_the_results": {"notes": ["The remaining notes are on the crystal's structure and ground state.", "The crystal's relaxation began in space group C2/c with 10 atoms in the primitive cell, and ended within 0.03 Å of the higher symmetry of space group Imma."]}, "run_times": {"this_property": ["Our DFT code, r²SCAN single point with Bader charges (10 atoms, 432 k-points): 10 s on 16 vCPUs (Intel Xeon)."]}}